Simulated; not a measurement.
{"formula": "CsTmMnTe3", "space_group": "Cmcm", "property": "electric field gradients and quadrupole couplings", "method": {"name": "r²SCAN+rVV10", "program": "our DFT code", "known_error": "In our tests on 74 crystals, none a known magnet or with a U, 83 quadrupole couplings lay typically 10% from the measured ones, but small ones can be far off, and in four salts with nearly degenerate d orbitals Fe's Mössbauer splittings were mostly 1.6 to 3 times too large."}, "notes": ["The gradients are for atoms at rest. Vzz is the tensor's principal value of largest size. A coupling is the size of eQVzz/h, for the isotope's tabulated quadrupole moment Q (Stone, IAEA, INDC(NDS)-0833, 2021). A site's number counts its element's sites in the structure's order.", "Spin–orbit coupling is left out, which can move the gradients at and beside Te. In our tests it moved some heavy elements' by next to nothing, and Bi's in Bi₂Se₃ by over half.", "The gradients are those of the magnetic state, whose order, uneven filling of the orbitals or slight distortion can give a site a gradient or an asymmetry that the structure's symmetry forbids. Where it makes a site's atoms differ, the largest is given. An NQR line leaves out the hyperfine field of that order, which would split it.", "Any hyperfine field from the 4f moments of Tm is left out.", "The remaining notes are on the crystal's structure and ground state.", "Tm is calculated as trivalent, with its 4f electrons held in the core, so their moment and levels are left out. Its PAW file is pslibrary's, regenerated with an added f projector that was set by agreement with VASP.", "Tm's empty 4f level may really lie below the conduction band, and narrow the gap.", "Without a U, the gap in r²SCAN+rVV10 of a compound with moments on an open d shell can be several times too narrow.", "With spin–orbit coupling a gap in r²SCAN+rVV10 is usually too narrow, so it needn't be nearer the real one than the gap without.", "The ground state's values with spin–orbit coupling are our DFT code's without it, plus the changes that VASP finds in r²SCAN, since our DFT code can't add it with our PAW files that hold 4f electrons in the core.", "r²SCAN+rVV10 can choose the wrong magnetic order, or give one to a crystal that really has none."], "caution": "The crystal's structure or ground state is in some doubt; see the notes after the results.", "structure": {"cell": {"a": 4.38, "b": 16.749, "c": 11.573}, "sites": [["Cs", "4c", 0, 0.2557, 0.25], ["Tm", "4a", 0, 0, 0], ["Mn", "4c", 0, 0.5399, 0.25], ["Te", "4c", 0, 0.9416, 0.25], ["Te", "8f", 0, 0.3778, 0.5511]], "relaxed_in": "r²SCAN+rVV10", "starting_structure": "a calculated one from the Open Quantum Materials Database"}, "values": {"sites": {"Cs": {"Vzz_1e21_V_per_m2": 4.18, "asymmetry": 0.3, "isotope": "133Cs", "quadrupole_coupling_size_MHz": 0.347, "highest_NQR_line_MHz": 0.074}, "Tm": {"Vzz_1e21_V_per_m2": null}, "Mn": {"Vzz_1e21_V_per_m2": -2.34, "asymmetry": 0.21, "Vzz_axis": "along c", "isotope": "55Mn", "quadrupole_coupling_size_MHz": 18.7, "highest_NQR_line_MHz": 5.55}, "Te1": {"Vzz_1e21_V_per_m2": 5.01, "asymmetry": 0.5}, "Te2": {"Vzz_1e21_V_per_m2": 7.74, "asymmetry": 0.33}}}, "ground_state": {"method": "r²SCAN+rVV10", "program": "our DFT code", "energy_above_hull_meV_per_atom": 0, "magnetic_order_without_4f_moments": "antiferromagnetic"}, "notes_on_the_results": {"notes": ["In 10²¹ V/m², Vzz comes out as +5.85 (asymmetry 0.04) at Tm. That isn't given as a value, since the 4f electrons are frozen as a round shell, which leaves out their own gradient.", "By Löwdin's projections, Mn's d orbitals hold 5.41 electrons, and dxy + dx²−y² − (dxz + dyz)/2 − dz² is −0.03, with z along the axis of Vzz. These counts move charge from anions to cations, so they compare only between sites with like neighbours, and to about 0.03 electron. A positive imbalance makes Vzz more positive, but uneven p orbitals, which aren't counted, often outweigh it.", "The remaining notes are on the crystal's structure and ground state.", "The ground state's band edges weren't searched for again with spin–orbit coupling, so its gap with that may be too wide."]}, "run_times": {"this_property": ["Our DFT code, r²SCAN+rVV10 single point with electric field gradients (24 atoms, 60 k-points, spin-polarised): 30 s on 16 vCPUs (AMD EPYC).", "Our DFT code, r²SCAN+rVV10 single point (24 atoms, 60 k-points, spin-polarised): 44 s on 16 vCPUs (AMD EPYC).", "Together these used 20 vCPU-minutes."]}}